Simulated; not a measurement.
{"formula": "Ca3Zn4Sn4", "space_group": "Immm", "property": "Bader charges", "method": {"name": "r²SCAN, with Bader's analysis of the density", "program": "our DFT code", "known_error": "In our tests on over 100 crystals, our DFT code's and VASP's mean charges of an element differed by 0.01 e in the median, and by about 0.3 e at most, in perchlorates, where our DFT code's match a calculation with all the electrons."}, "notes": ["Sites are numbered by element in the order of the structure's list, and are given only where an element's atoms differ by 0.05 e or more.", "A Bader charge is not an oxidation state: in a salt it's usually smaller, and in an alloy it also counts how the atoms share the space.", "Our own script averages the atoms' charges, and gives any maximum of the density on a bond between two like atoms of a non-metal or metalloid to those atoms.", "Electrons between the atoms, as in an electride, count as an atom's unless the density has a maximum there.", "The values leave out spin–orbit coupling.", "The remaining notes are on the crystal's structure and ground state.", "r²SCAN puts grey tin, the reference for Sn, about 0.1 eV per atom too far below white tin, the metal (against the real difference in Mehl et al., arXiv:2010.07168). So a metal's formation energy can be about 0.1 eV too high for each Sn atom, as our fit to measured intermetallics also finds, with a wide scatter. That changes its energy above the hull only where elemental Sn is a competing phase."], "values": {"mean_charges_e": {"Ca": 1.37, "Zn": -0.1, "Sn": -0.92}, "charges_of_unlike_sites_e": {"Sn1": -1.12, "Sn2": -0.73}, "mean_basin_volumes_Å3": {"Ca": 15.1, "Zn": 19.0, "Sn": 33.5}}, "structure": {"cell": {"a": 4.773, "b": 7.024, "c": 15.218}, "sites": [["Ca", "2a", 0, 0, 0], ["Ca", "4j", 0.5, 0, 0.3744], ["Zn", "8l", 0, 0.3137, 0.332], ["Sn", "4h", 0, 0.2007, 0.5], ["Sn", "4i", 0, 0, 0.2201]], "relaxed_in": "r²SCAN", "starting_structure": "a calculated one from the Alexandria database"}, "ground_state": {"method": "r²SCAN", "program": "our DFT code", "energy_above_hull_meV_per_atom": 32, "magnetic_order": "none"}, "run_times": {"this_property": ["Our DFT code, r²SCAN single point with Bader charges (11 atoms, 432 k-points): 13 s on 16 vCPUs (AMD EPYC)."]}}